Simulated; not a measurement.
{"formula": "BaMn4O8", "space_group": "I4/m", "property": "magnetic ground state among collinear orders", "method": {"name": "r²SCAN+U (U = 1.7 eV on Mn)", "program": "dft", "known_error": "On oxides and halides with a U in our tests, it told rightly whether a magnet has a net moment or is an antiferromagnet in 158 of 184, missed measured ordered moments by 0.3 μB on average, and gave an order to 10 of 11 that really have none. Its competing phases and elements may have used any of our builds. Put on one zero, their energies agreed within 0.13 meV per atom in nine of ten, but about one magnetic run in fifty ended in another state."}, "notes": ["The moments are spins alone, and a site's is that within a sphere whose radius is about 0.4 of its atom's shortest bond.", "A label such as O1 counts that element's sites, in the structure's order.", "The polarisation is averaged over about 0.1 eV."], "caution": "Some of these results are doubtful; see the notes after them.", "values": {"magnetic_order": "ferromagnetic", "kind_of_order_is_decided_in_this_method": true, "net_moment_μB_per_formula_unit": 14.0, "magnetisation_T": 1.13, "site_moments_μB": {"Mn": 3.09, "O1": -0.08, "O2": -0.05}, "spin_polarisation_at_fermi_level_percent": 100, "whole_band_gap_of_the_insulating_spin_eV": 3.48, "list_of_orders": [{"order": "parallel spins", "energy_meV_per_magnetic_atom": 0}, {"order": "spins opposed in half of the Mn–Mn pairs at 2.96 Å and none at 3.41 Å", "energy_meV_per_magnetic_atom": 5.6}, {"order": "spins opposed in all of the Mn–Mn pairs at 2.96 Å and none at 3.41 Å", "energy_meV_per_magnetic_atom": 8.4}, {"order": "spins opposed in none of the Mn–Mn pairs at 2.96 Å and half at 3.41 Å", "energy_meV_per_magnetic_atom": 42}]}, "structure": {"cell": {"a": 9.622, "c": 3.11}, "sites": [["Ba", "2a", 0, 0, 0], ["Mn", "8h", 0.1516, 0.3361, 0], ["O", "8h", 0.0418, 0.6675, 0], ["O", "8h", 0.3055, 0.6507, 0]], "relaxed_in": "r²SCAN+U (U = 1.7 eV on Mn)", "starting_structure": "a calculated one from the Materials Project"}, "ground_state": {"method": "r²SCAN+U", "program": "dft", "energy_above_hull_meV_per_atom": 56}, "notes_on_the_results": {"notes": ["By their coarse meshes of k-points, the list's energies can be several meV off.", "In r²SCAN the crystal comes out antiferromagnetic instead.", "The crystal's relaxation began in space group C2/m with 13 atoms in the primitive cell, and ended within 0.03 Å of the higher symmetry of space group I4/m.", "Another structure of this formula, one from the Materials Project in space group P-1, lies 23 meV per atom below the crystal.", "This is the lowest state found from 11 collinear starts. The list's distances and energies, per Mn, are from rougher runs with fewer k-points, on the structure relaxed from parallel spins. With the two compared states relaxed and with the full k-points, the best other state lies 4.0 meV per Mn higher. The list leaves out further states, from +43 up.", "The electrons with a U may settle in several states, and this is the lowest that a search found in this cell.", "It is a half-metal, with its gap in the minority spin.", "The crystal comes out as a metal with its U, which suits insulators: a U favours moments, and an order of charges or orbitals that would open a gap can be missed."]}}